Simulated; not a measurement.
{"formula": "RbLaNb2O7", "space_group": "Imma", "property": "band gap under pressure", "method": {"name": "r²SCAN, from cells of slightly less and more volume with the shape and atoms relaxed, at 0 K", "program": "dft", "known_error": "In our tests of r²SCAN on nine mostly stiff crystals without moments, the gap's dE/d ln V was on average 1.0 eV from the measured one and its dE/dP 7 meV per GPa, though a soft crystal's error per GPa can be many times that."}, "notes": ["The remaining notes are on the crystal's structure and ground state.", "The gap in r²SCAN is typically 20 to 30% too narrow, by our tests."], "caution": "Some of these results are doubtful; see the notes after them.", "structure": {"cell": {"a": 5.481, "b": 22.207, "c": 5.519}, "sites": [["Rb", "4a", 0, 0, 0], ["La", "4e", 0, 0.25, 0.013], ["Nb", "8h", 0, 0.1468, 0.5045], ["O", "4e", 0, 0.25, 0.4395], ["O", "8g", 0.25, 0.1559, 0.25], ["O", "8g", 0.25, 0.6748, 0.25], ["O", "8h", 0, 0.068, 0.5495]], "relaxed_in": "r²SCAN", "starting_structure": "a calculated one from the Materials Project"}, "values": {"gap_slope_with_pressure_meV_per_GPa": 14.1, "gap_slope_with_log_volume_eV": -1.11, "least_direct_gap_slope_with_log_volume_eV": -1.74, "hydrostatic_bulk_modulus_GPa": 78.4}, "ground_state": {"method": "r²SCAN", "program": "dft", "energy_above_hull_meV_per_atom": 11, "band_gap_eV": 2.42, "magnetic_order": "none"}, "notes_on_the_results": {"notes": ["With 2% less and more volume (steps of 0.02 in ln V), and the shape and atoms relaxed, the pressure changes by +1.67 and −1.47 GPa, which is a bulk modulus of 78.4 GPa. Each 1% of volume changes a by 0.19%, b by 0.67% and c by 0.14%.", "The r²SCAN gap changes by +22 meV when squeezed and by −22 meV when stretched, so dE/d ln V is −1.11 eV and dE/dP is 14.1 meV per GPa.", "The least direct gap changes by +36 meV when squeezed and by −33 meV when stretched, so its dE/d ln V is −1.74 eV and its dE/dP is 22.2 meV per GPa.", "Its elastic constants didn't settle whether the structure is mechanically stable, and these results are for it with its symmetry kept."]}, "run_times": {"this_property": ["r²SCAN relaxation in a fixed cell, 6 runs (22 atoms, 147 k-points): from 15 s (2 steps) to 30 s (5 steps) on 16 vCPUs (AMD EPYC), summing to 2.4 min.", "r²SCAN single point with band energies, 3 runs (22 atoms, bands at 33 k-points): from 8 s (36 k-points) to 9 s (25 k-points) on 16 vCPUs (AMD EPYC), summing to 25 s.", "Together these used 46 vCPU-minutes."]}}